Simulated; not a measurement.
{"formula": "Ba3Lu2O6", "space_group": "I4/mmm", "property": "electric field gradients and quadrupole couplings", "method": {"name": "r²SCAN", "program": "dft", "known_error": "In our tests on 74 crystals, 83 quadrupole couplings of various elements lay typically 10% from the measured ones, and within 25% four times in five, though small ones can be far off."}, "notes": ["The gradients are for atoms at rest. Vzz is the tensor's principal value of largest size. A coupling is the size of eQVzz/h, for the isotope's tabulated quadrupole moment Q (Stone, IAEA, INDC(NDS)-0833, 2021). A site's number counts its element's sites in the structure's order.", "Spin–orbit coupling is left out, which can move the gradients at and beside Lu. In our tests it moved some heavy elements' by next to nothing, and Bi's in Bi₂Se₃ by over half.", "The remaining notes are on the crystal's structure and ground state.", "The gap in r²SCAN is typically 20 to 30% too narrow, by our tests."], "values": {"sites": {"Ba1": {"Vzz_1e21_V_per_m2": -9.89, "asymmetry": 0.0, "isotope": "137Ba", "quadrupole_coupling_size_MHz": 56.4, "highest_NQR_line_MHz": 28.2}, "Ba2": {"Vzz_1e21_V_per_m2": -12.8, "asymmetry": 0.0, "isotope": "137Ba", "quadrupole_coupling_size_MHz": 73.0, "highest_NQR_line_MHz": 36.5}, "Lu": {"Vzz_1e21_V_per_m2": 33.7, "asymmetry": 0.0, "isotope": "175Lu", "quadrupole_coupling_size_MHz": 2847, "highest_NQR_line_MHz": 610}, "O1": {"Vzz_1e21_V_per_m2": -2.73, "asymmetry": 0.0, "Vzz_axis": "along c (towards a neighbouring Lu)", "isotope": "17O", "quadrupole_coupling_size_MHz": 1.69, "highest_NQR_line_MHz": 0.507}, "O2": {"Vzz_1e21_V_per_m2": 2.41, "asymmetry": 0.1, "Vzz_axis": "along c", "isotope": "17O", "quadrupole_coupling_size_MHz": 1.49, "highest_NQR_line_MHz": 0.446}}}, "structure": {"cell": {"a": 4.296, "c": 21.443}, "sites": [["Ba", "2a", 0, 0, 0], ["Ba", "4e", 0, 0, 0.1825], ["Lu", "4e", 0, 0, 0.3982], ["O", "4e", 0, 0, 0.3021], ["O", "8g", 0, 0.5, 0.0838]], "relaxed_in": "r²SCAN", "starting_structure": "a calculated one, made by putting other elements into a structure from the Materials Project or the Crystallography Open Database and relaxing it with the learned potential PET-OMat"}, "ground_state": {"method": "r²SCAN", "program": "dft", "energy_above_hull_meV_per_atom": 16, "magnetic_order": "none"}, "notes_on_the_results": {"notes": ["By Löwdin's projections, O1's p orbital along the axis of Vzz holds 1.66 electrons, and the two across it 1.65 each on average; O2's p orbital along the axis of Vzz holds 1.64 electrons, and the two across it 1.68 each on average. These counts move charge from anions to cations, so they compare only between sites with like neighbours, and to about 0.03 electron. In our tests an imbalance of under 0.2 electron followed the gradient poorly."]}, "run_times": {"this_property": ["r²SCAN single point with electric field gradients (11 atoms, 243 k-points): 11 s on 4 vCPUs (AMD EPYC).", "r²SCAN single point (11 atoms, 243 k-points): 14 s on 4 vCPUs (AMD EPYC).", "Together these used 1.7 vCPU-minutes."]}}